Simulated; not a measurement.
{"subject": "Segregation of Cu in place of Si, at charge 0, to the Σ5 (210)[001] symmetric tilt boundary of Si (diamond)", "series": ["Guests in place of Si at the Σ5 (210)[001] symmetric tilt boundary of Si (diamond), in which the guest or its charge changes", "Cu in place of Si, at charge 0, at the grain boundaries of Si (diamond), in which the boundary changes"], "method": "Plane-wave PAW r²SCAN, at a cutoff of 450 eV, with no spin–orbit coupling, zero-point energy or entropy. The periodic cell has 144 sites and one guest for every 0.99 nm² of the boundary, 10.2 Å from its images. Its size is fixed, and its second boundary is 14.6 Å away. The learned potential PET-MAD proposed forms at the boundary from 33 starts. r²SCAN relaxed 7 of those forms, mostly the likeliest to be lowest, and then 9 distortions of its lowest. The perfect crystal, in a cell of 216 sites, was searched likewise. Throughout, the perfect crystal included, the guest replaces one Si atom. It may prefer another sort of site, which isn't compared here. A guest beside a vacancy wasn't tried, and a large one may lie lower there. Relaxations ran to 0.015 eV/Å, looser than the program's default, on 5 k-points with a Gaussian smearing of 0.01 eV. Each energy is a single point, with a search for lower electronic states, extrapolated to no smearing. The other cells' meshes are about as dense. The other methods are such single points on r²SCAN's lowest structures, scaled to their own volume of Si: HSE06 (360 eV, lengths × 0.999), DD-PBE0 (360 eV, lengths × 1.0024) and PBEsol (360 eV, lengths × 0.9978). DD-PBE0 is the dielectric-dependent hybrid, with 8.5% of exact exchange, from r²SCAN's ε∞ of the crystal. The hybrids' search is the program's lighter one, without its test of stability. Levels are one-electron energies, averaged over the k-points and counted from the perfect crystal's valence edge in the same method. Up to four near the gap are listed, if they lie in it or have a fifth of their weight near the guest. Neighbours are an element's atoms up to 1.25 times as far as its nearest. A segregation energy is a form's energy less that of the guest's lowest form in the perfect crystal, so a negative one means that the boundary binds it. Whether the guest would dissolve or precipitate isn't tested.", "known_errors": "In our tests on 11 cases in semiconductors, twice the area moved the lowest segregation energy by 0.02 eV on average (5% of the mean size, and at most 0.15 eV). Harder searches on other potentials found a form over 0.05 eV lower, in the bulk or at the boundary, in none of 20 random cases.", "lab_check": "Too few measurements could be compared to pass or fail our segregation energies in semiconductors. The mean error of r²SCAN was 0.62 eV for 3 enthalpies in polycrystalline Si (52% of their size, with all of ours too weakly bound). The median of three of our higher-energy boundaries stood for a polycrystal.", "clean_boundary": {"method": "r²SCAN", "crystal": "diamond", "sigma": 5, "disorientation_deg": 36.87, "energy_J_m2": 0.424, "excess_volume_A": 0.03, "work_of_separation_J_m2": 2.96, "roomiest_hole_radius_A": 2.53, "roomiest_hole_radius_in_the_bulk_A": 2.36, "repeat_in_coincidence_cells": 1, "found_by": "A search of 1,396 trials on interatomic potentials, ranked by the learned PET-MAD, varied the grains' slide, the boundary's number of atoms and its repeat, at the crystal's composition. r²SCAN relaxed the lowest candidates, and this is the lowest of those that ended soundly, or the simplest that ties with it."}, "gap_of_the_perfect_crystal_eV": {"r²SCAN": 0.77, "HSE06": 1.14, "DD-PBE0": 0.99, "PBEsol": 0.47}, "in_the_perfect_crystal": [{"form": "in place of Si", "r²SCAN": {"site_without_the_guest": {"neighbours": "4 Si at a mean 2.36 Å", "Voronoi_volume_A3": 20.2}, "guest_to_neighbours_A": {"Si": [2.32, 2.32, 2.32, 2.32]}, "guest_Voronoi_volume_A3": 19.4, "largest_move_of_the_host_A": 0.04, "guest_Bader_charge_e": -0.32, "guest_Hirshfeld_moment_muB": 0.5, "cell_moment_muB": 3.0, "levels": [{"eV": 0.04, "filling": 1.0, "share_on_the_guest": 0.09, "share_within_3.2_A": 0.25}, {"eV": 0.3, "filling": 0.0, "share_on_the_guest": 0.17, "share_within_3.2_A": 0.47}, {"eV": 0.37, "filling": 0.0, "share_on_the_guest": 0.17, "share_within_3.2_A": 0.46}, {"eV": 0.41, "filling": 0.0, "share_on_the_guest": 0.16, "share_within_3.2_A": 0.45}]}, "HSE06": {"guest_Hirshfeld_moment_muB": 0.51, "levels": [{"eV": 0.02, "filling": 1.0, "share_on_the_guest": 0.07, "share_within_3.2_A": 0.22}, {"eV": 0.62, "filling": 0.0, "share_on_the_guest": 0.16, "share_within_3.2_A": 0.49}, {"eV": 0.69, "filling": 0.0, "share_on_the_guest": 0.16, "share_within_3.2_A": 0.48}, {"eV": 0.72, "filling": 0.0, "share_on_the_guest": 0.16, "share_within_3.2_A": 0.48}]}, "DD-PBE0": {"guest_Hirshfeld_moment_muB": 0.49}, "PBEsol": {"guest_Hirshfeld_moment_muB": 0.35}}], "at_the_boundary": [{"form": "in place of Si, 0.8 Å from the plane", "such_places_per_nm2": 6.04, "r²SCAN": {"site_without_the_guest": {"neighbours": "4 Si at a mean 2.35 Å", "Voronoi_volume_A3": 20.2}, "guest_to_neighbours_A": {"Si": [2.3, 2.31, 2.33, 2.34]}, "guest_Voronoi_volume_A3": 19.6, "largest_move_of_the_host_A": 0.32, "guest_Bader_charge_e": -0.33, "guest_Hirshfeld_moment_muB": 0.16, "cell_moment_muB": 1.0, "levels": [{"eV": 0.14, "filling": 1.0, "share_on_the_guest": 0.17, "share_within_3.2_A": 0.5}, {"eV": 0.54, "filling": 0.0, "share_on_the_guest": 0.16, "share_within_3.2_A": 0.51}, {"eV": 0.65, "filling": 0.0, "share_on_the_guest": 0.16, "share_within_3.2_A": 0.49}, {"eV": 0.7, "filling": 0.0, "share_on_the_guest": 0.16, "share_within_3.2_A": 0.49}], "segregation_energy_eV": -0.78}, "HSE06": {"guest_Hirshfeld_moment_muB": 0.17, "levels": [{"eV": 0.19, "filling": 1.0, "share_on_the_guest": 0.15, "share_within_3.2_A": 0.5}, {"eV": 0.9, "filling": 0.0, "share_on_the_guest": 0.15, "share_within_3.2_A": 0.51}, {"eV": 1.03, "filling": 0.0, "share_on_the_guest": 0.15, "share_within_3.2_A": 0.49}, {"eV": 1.09, "filling": 0.0, "share_on_the_guest": 0.15, "share_within_3.2_A": 0.48}]}, "DD-PBE0": {"guest_Hirshfeld_moment_muB": 0.16}, "PBEsol": {"guest_Hirshfeld_moment_muB": 0.15}}, {"form": "in place of Si, on the plane", "such_places_per_nm2": 3.02, "r²SCAN": {"site_without_the_guest": {"neighbours": "4 Si at a mean 2.37 Å", "Voronoi_volume_A3": 20.4}, "guest_to_neighbours_A": {"Si": [2.31, 2.31, 2.34, 2.34]}, "guest_Voronoi_volume_A3": 19.1, "largest_move_of_the_host_A": 0.2, "guest_Bader_charge_e": -0.34, "guest_Hirshfeld_moment_muB": 0.14, "cell_moment_muB": 1.0, "levels": [{"eV": -0.28, "filling": 1.0, "share_on_the_guest": 0.1, "share_within_3.2_A": 0.31}, {"eV": -0.03, "filling": 0.0, "share_on_the_guest": 0.15, "share_within_3.2_A": 0.47}, {"eV": 0.57, "filling": 0.0, "share_on_the_guest": 0.16, "share_within_3.2_A": 0.47}, {"eV": 0.69, "filling": 0.0, "share_on_the_guest": 0.16, "share_within_3.2_A": 0.45}], "segregation_energy_eV": -0.44}}, {"form": "in place of Si, 1.1 Å from the plane (the roomiest site)", "such_places_per_nm2": 6.04, "r²SCAN": {"site_without_the_guest": {"neighbours": "4 Si at a mean 2.37 Å", "Voronoi_volume_A3": 21.0}, "guest_off_that_site_A": 0.34, "guest_to_neighbours_A": {"Si": [2.31, 2.33, 2.35, 2.39]}, "guest_Voronoi_volume_A3": 19.0, "largest_move_of_the_host_A": 0.29, "guest_Bader_charge_e": -0.27, "guest_Hirshfeld_moment_muB": 0.17, "cell_moment_muB": 1.0, "levels": [{"eV": -0.13, "filling": 1.0, "share_on_the_guest": 0.13, "share_within_3.2_A": 0.45}, {"eV": 0.2, "filling": 0.0, "share_on_the_guest": 0.17, "share_within_3.2_A": 0.53}, {"eV": 0.31, "filling": 0.0, "share_on_the_guest": 0.14, "share_within_3.2_A": 0.51}, {"eV": 0.42, "filling": 0.0, "share_on_the_guest": 0.14, "share_within_3.2_A": 0.52}], "segregation_energy_eV": -0.32}}, {"form": "in place of Si, 2.6 Å from the plane (the tightest site)", "such_places_per_nm2": 6.04, "r²SCAN": {"site_without_the_guest": {"neighbours": "4 Si at a mean 2.34 Å", "Voronoi_volume_A3": 19.5}, "guest_off_that_site_A": 0.33, "guest_to_neighbours_A": {"Si": [2.22, 2.31, 2.32, 2.33]}, "guest_Voronoi_volume_A3": 17.4, "largest_move_of_the_host_A": 0.35, "guest_Bader_charge_e": -0.39, "guest_Hirshfeld_moment_muB": 0.03, "cell_moment_muB": 0.2, "levels": [{"eV": 0.1, "filling": 0.6, "share_on_the_guest": 0.14, "share_within_3.2_A": 0.45}, {"eV": 0.17, "filling": 0.4, "share_on_the_guest": 0.15, "share_within_3.2_A": 0.46}, {"eV": 0.66, "filling": 0.0, "share_on_the_guest": 0.14, "share_within_3.2_A": 0.48}, {"eV": 0.67, "filling": 0.0, "share_on_the_guest": 0.14, "share_within_3.2_A": 0.48}], "segregation_energy_eV": -0.27}}, {"form": "in place of Si, 3.0 Å from the plane", "such_places_per_nm2": 6.04, "r²SCAN": {"site_without_the_guest": {"neighbours": "4 Si at a mean 2.38 Å", "Voronoi_volume_A3": 20.5}, "guest_to_neighbours_A": {"Si": [2.33, 2.34, 2.36, 2.36]}, "guest_Voronoi_volume_A3": 19.6, "largest_move_of_the_host_A": 0.19, "guest_Bader_charge_e": -0.26, "guest_Hirshfeld_moment_muB": 0.19, "cell_moment_muB": 1.0, "levels": [{"eV": -0.04, "filling": 0.8, "share_on_the_guest": 0.15, "share_within_3.2_A": 0.41}, {"eV": 0.17, "filling": 0.2, "share_on_the_guest": 0.16, "share_within_3.2_A": 0.44}, {"eV": 0.23, "filling": 0.0, "share_on_the_guest": 0.18, "share_within_3.2_A": 0.48}, {"eV": 0.35, "filling": 0.0, "share_on_the_guest": 0.16, "share_within_3.2_A": 0.45}], "segregation_energy_eV": -0.12}}, {"form": "in place of Si, 1.9 Å from the plane", "such_places_per_nm2": 6.04, "r²SCAN": {"site_without_the_guest": {"neighbours": "4 Si at a mean 2.34 Å", "Voronoi_volume_A3": 20.2}, "guest_to_neighbours_A": {"Si": [2.28, 2.28, 2.31, 2.34]}, "guest_Voronoi_volume_A3": 19.4, "largest_move_of_the_host_A": 0.25, "guest_Bader_charge_e": -0.37, "guest_Hirshfeld_moment_muB": 0.17, "cell_moment_muB": 1.0, "levels": [{"eV": -0.07, "filling": 1.0, "share_on_the_guest": 0.15, "share_within_3.2_A": 0.4}, {"eV": 0.26, "filling": 0.0, "share_on_the_guest": 0.17, "share_within_3.2_A": 0.47}, {"eV": 0.27, "filling": 0.0, "share_on_the_guest": 0.16, "share_within_3.2_A": 0.46}, {"eV": 0.36, "filling": 0.0, "share_on_the_guest": 0.16, "share_within_3.2_A": 0.46}], "segregation_energy_eV": -0.07}}], "lowest_form": {"segregation_energy_eV": {"r²SCAN": -0.78, "HSE06": -0.97, "DD-PBE0": -0.85, "PBEsol": -0.72}, "agreement": "The methods agree on the sign. In r²SCAN, HSE06, DD-PBE0 and PBEsol the boundary binds the guest. They span 0.25 eV, or 26% of the largest."}, "structure": {"about": "The lowest form at the boundary, relaxed in r²SCAN, in Å, from the guest outwards. The boundary is normal to z.", "cell": [[8.166, 6.087, 0.0], [-8.166, 6.087, 0.0], [0.0, 0.0, 29.277]], "atoms": "Cu 0.00 0.00 0.00; Si 1.51 0.50 -1.66; Si -1.33 -1.83 -0.47; Si 2.00 0.06 1.20; Si -1.86 1.26 0.66; Si 0.59 0.57 3.05; Si -2.24 -1.90 1.75; Si -0.82 2.34 2.45; Si 0.05 1.10 -3.50; Si -2.71 2.31 -1.22; Si -2.72 -1.28 -2.31; Si -0.02 -3.65 -1.19; Si -0.80 -1.27 3.56; Si 2.83 -1.33 -2.29; Si 2.81 2.39 -1.20; Si -3.65 -0.05 1.43; Si 3.21 -1.90 1.70; Si 3.85 1.41 0.63; Si -1.29 2.96 -2.97; Si -1.34 -0.69 -4.14; Si 1.46 4.14 -0.46; Si 0.48 4.14 1.73; Si 1.41 -3.08 -2.98; Si -4.12 0.58 -1.95; Si 4.24 -1.96 -0.46; Si 1.93 -3.70 2.49; Si 0.95 -4.72 0.63; Si 0.54 -3.08 4.27; Si 0.05 4.80 -2.30; Si 1.95 1.15 4.90; Si 0.03 -2.49 -4.81; Si -5.42 -0.03 -0.13; Si 5.56 -0.06 -0.13; Si -2.19 2.99 4.26; Si 1.40 1.73 -5.38; Si 4.73 2.37 2.54; Si -2.13 -0.68 5.45; Si -4.91 0.60 3.24; Si 4.13 -0.71 -4.18; Si 4.14 2.99 -3.03; Si 4.63 -1.28 3.57; Si 3.27 3.00 4.28; Si -3.50 1.17 5.00; Si 3.30 -0.69 5.45; Si -2.67 3.56 -4.81; Si -2.69 -0.09 -5.99; Si 2.76 -0.11 -6.00; Si 2.75 3.58 -4.83; Si 5.46 1.17 -3.72; Si -5.47 1.17 -3.72; Si 1.92 -2.49 6.10; Si 6.06 0.58 3.23; Si 0.56 1.77 6.72; Si -4.05 1.78 -5.49; Si 1.38 -1.90 -6.66; Si -0.75 -4.91 5.01; Si -1.31 -4.31 -5.50; Si -0.81 3.59 6.10; Si 6.84 0.61 -1.94; Si -0.79 -0.08 7.30; Si -6.28 -1.30 3.59; Si -3.51 -2.49 6.10; Si 7.35 -0.04 1.41; Si 0.03 2.35 -7.24; Si 0.58 5.38 5.48; Si -1.33 0.51 -7.82; Si -1.34 4.18 -6.65; Si -6.80 -0.71 -4.19; Si -4.06 -1.90 -6.66; Si 0.58 -1.89 7.95; Si -2.16 -4.30 6.79; Si 0.02 5.99 -6.02; Si -4.89 1.79 6.79; Si 0.03 -1.29 -8.50; Si -2.69 -3.70 -7.31; Si 2.74 -3.70 -7.31; Si 4.66 -0.08 7.29; Si 4.12 0.52 -7.82; Si 1.94 2.38 8.56; Si -2.15 4.19 7.95; Si -2.16 0.53 9.12; Si -0.78 -3.69 8.60; Si -4.85 -1.89 7.95; Si -3.51 2.39 8.60; Si -6.23 -0.09 7.31; Si 1.38 2.98 -9.10; Si 3.29 0.53 9.11; Si -1.35 -3.09 -9.15; Si -2.72 1.13 -9.61; Si 2.73 1.12 -9.61; Si 1.93 -1.29 9.80; Si -5.41 -1.30 -8.50; Si 5.48 -1.30 -8.50; Si -6.77 0.52 -7.83; Si 1.41 -0.69 -10.33; Si -4.08 2.99 -9.15; Si -3.51 -1.29 9.80; Si 0.56 -5.56 9.12; Si 0.01 -4.96 -9.62; Si 0.59 2.99 10.42; Si -0.79 4.80 9.79; Si -0.76 1.14 10.90; Si -2.13 -3.09 10.44; Si -4.04 -0.69 -10.33; Si 3.31 -3.09 10.44; Si 0.05 3.58 -11.00; Si -1.36 1.72 -11.40; Si -2.68 -2.50 -11.03; Si 2.76 -2.50 -11.03; Si 0.55 -0.69 11.63; Si 4.68 1.13 10.90; Si 0.01 -0.05 -12.12; Si 4.09 1.72 -11.40; Si 1.36 -4.37 -11.41; Si 6.85 -0.69 -10.33; Si -0.80 -2.49 12.33; Si -6.21 1.13 10.91; Si -4.89 -0.69 11.63; Si 1.92 3.59 12.31; Si -2.12 1.72 12.70; Si -1.26 -1.85 -12.88; Si 6.00 -0.69 11.63; Si 3.32 1.72 12.70; Si -5.43 -0.05 -12.12; Si 5.46 -0.05 -12.12; Si 4.64 -2.49 12.33; Si 0.60 -4.37 12.70; Si 1.95 -0.04 13.42; Si 1.46 4.23 -12.87; Si 4.18 -1.85 -12.88; Si -2.65 2.36 -13.22; Si 2.79 2.35 -13.23; Si 0.07 -3.73 -13.23; Si -3.49 -0.04 13.42; Si 0.98 0.97 -13.99; Si -2.22 -1.85 14.18; Si 3.23 -1.84 14.18; Si -4.46 0.97 -13.99; Si -0.83 2.35 14.53; Si 0.50 4.24 14.18; Si 1.89 -3.73 14.53; Si 7.39 -0.05 13.42; Si 4.61 2.36 14.52; Si 6.42 0.97 -13.99"}, "run_times": ["relaxations with the learned potential PET-MAD, which propose the guest's sites, 2 runs (144 to 216 atoms): 53 to 78 s each on 16 vCPUs (AMD EPYC, Intel Xeon).", "r²SCAN relaxation, 19 runs (144 to 216 atoms): 85 to 3,305 s each on 8 vCPUs (AMD EPYC).", "r²SCAN relaxation (216 atoms): 48 s on one H200.", "r²SCAN relaxation, 3 runs (216 atoms): 1,298 to 4,903 s each on 16 vCPUs (AMD EPYC).", "r²SCAN single point, with a search for lower electronic states, in the DFT code, 2 runs (216 atoms): 15 to 35 s each on one H200.", "r²SCAN band edges of the perfect crystal (2 atoms): 3 s on 16 vCPUs (AMD EPYC).", "HSE06 stresses of the perfect crystal, for its lattice, in the DFT code (2 atoms): 7 s on 16 vCPUs (AMD EPYC).", "HSE06 single point, with a search for lower electronic states, in the DFT code, 2 runs (216 atoms): 31 to 40 s each on one H100.", "HSE06 band edges of the perfect crystal (2 atoms): 5 s on 16 vCPUs (AMD EPYC).", "r²SCAN electronic permittivity of the perfect crystal (2 atoms): 3 s on 16 vCPUs (AMD EPYC).", "DD-PBE0 stresses of the perfect crystal, for its lattice, in the DFT code (2 atoms): 12 s on 16 vCPUs (AMD EPYC).", "DD-PBE0 single point, with a search for lower electronic states, in the DFT code, 4 runs (144 to 216 atoms): 23 to 32 s each on one H200.", "DD-PBE0 band edges of the perfect crystal (2 atoms): 5 s on 16 vCPUs (AMD EPYC).", "PBEsol stresses of the perfect crystal, for its lattice, in the DFT code (2 atoms): 3 s on 16 vCPUs (AMD EPYC).", "PBEsol single point, with a search for lower electronic states, in the DFT code, 2 runs (216 atoms): 17 to 23 s each on one H200.", "PBEsol band edges of the perfect crystal (2 atoms): 4 s on 16 vCPUs (AMD EPYC).", "r²SCAN single point, with a search for lower electronic states, in the DFT code, 7 runs (144 atoms): 203 to 1,312 s each on 8 vCPUs (AMD EPYC).", "HSE06 single point, with a search for lower electronic states, in the DFT code, 2 runs (144 atoms): 22 to 23 s each on one H200.", "PBEsol single point, with a search for lower electronic states, in the DFT code, 2 runs (144 atoms): 129 to 500 s each on 8 vCPUs (AMD EPYC)."]}